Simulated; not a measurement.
{"formula": "C2H2F3KO4S", "space_group": "P2_1/c", "property": "relaxed structure and formation energy", "method": {"name": "r²SCAN+rVV10", "program": "dft", "known_error": "On molecular and organic crystals with hydrogen in our tests, none with a Hubbard U, it put 14 formation energies 0.1 eV per atom below their measured enthalpies, and made volumes 5% too small, on average. Its competing phases and elements may have used any of our builds. Put on one zero, their energies agreed within 0.13 meV per atom in nine of ten, but about one magnetic run in fifty ended in another state."}, "notes": ["A learned potential took the relaxation's first steps, and DFT finished it. No distortion of lower symmetry was looked for, except any that an order of spins or orbitals brings, so the crystal may be unstable against one.", "The hull is built from a list of measured and predicted phases of these elements, in the same method. Most of those were relaxed by a learned potential and then loosely by DFT, which in a few left the potential's cell as it was.", "An organic compound can lie far above the hull and still keep, since its bonds change only over high barriers.", "The groups are judged by their atoms' distances, and leave out bonds to metals.", "A label such as H1 counts that element's sites, in the structure's order.", "Our list of phases has no other structure of this formula, so none was compared.", "The gap in r²SCAN+rVV10 is typically 20 to 30% too narrow, by our tests."], "structure": {"cell": {"a": 11.562, "b": 6.97, "c": 8.917, "beta": 107.25}, "sites": [["K", "4e", 0.0681, 0.1679, 0.2109], ["H", "4e", 0.261, 0.6359, 0.466], ["H", "4e", 0.4049, 0.7477, 0.543], ["C", "4e", 0.3331, 0.6698, 0.5729], ["C", "4e", 0.3836, 0.0163, 0.1518], ["O", "4e", 0.076, 0.6851, 0.5931], ["O", "4e", 0.1444, 0.5273, 0.2478], ["O", "4e", 0.1418, 0.5411, 0.9724], ["O", "4e", 0.2909, 0.7191, 0.1809], ["S", "4e", 0.153, 0.6447, 0.117], ["F", "4e", 0.2993, 0.1191, 0.1949], ["F", "4e", 0.4225, 0.1262, 0.0532], ["F", "4e", 0.4763, -0.0107, 0.2823]], "relaxed_in": "r²SCAN+rVV10", "before_relaxation": {"source": "a measured one from the Crystallography Open Database", "space_group": "P2_1/c", "cell": {"a": 11.862, "b": 7.033, "c": 9.15, "beta": 107.96}, "sites": [["K", "4e", 0.0687, 0.1646, 0.2177], ["H", "4e", 0.2688, 0.6525, 0.4743], ["H", "4e", 0.3982, 0.7364, 0.5597], ["C", "4e", 0.3303, 0.6667, 0.5753], ["C", "4e", 0.3695, 0.0231, 0.1417], ["O", "4e", 0.0719, 0.6873, 0.5883], ["O", "4e", 0.143, 0.5281, 0.2345], ["O", "4e", 0.1429, 0.555, 0.9683], ["O", "4e", 0.2833, 0.729, 0.1778], ["S", "4e", 0.1504, 0.6491, 0.1104], ["F", "4e", 0.2833, 0.1244, 0.1571], ["F", "4e", 0.4174, 0.1213, 0.0519], ["F", "4e", 0.4503, 0.0079, 0.2786]]}}, "values": {"formation_energy_eV_per_atom": -1.448, "energy_above_hull_meV_per_atom": 221, "cohesive_energy_eV_per_atom": 4.38, "band_gap_eV": 6.51, "gap_is_direct": false, "least_direct_gap_eV": 6.53, "density_g_per_cm3": 2.11, "volume_Å3_per_atom": 13.2, "magnetic_order": "none", "covalent_groups_of_non_metals_per_formula_unit": {"C2H2F3O4S": 1}, "dimensions_of_bonding": 2, "is_polar": false, "nearest_neighbours_Å": {"H–C": 1.09, "C–F": 1.34, "C–O": 1.43, "O–S": 1.45, "K–O": 2.64}, "neighbours": {"K": "7 O at 2.64 to 3.21 Å and 1 F at 2.74 Å [1 more O at 3.62 Å]", "H1 and H2": "1 C at 1.09 Å", "C1": "2 H at 1.09 Å (110° apart), 1 O at 1.43 Å and 1 C at 1.51 Å (O–C–C 108°)", "C2": "3 F (2 at 1.34 and 1 at 1.35 Å) and 1 C at 1.51 Å", "O1": "1 S at 1.46 Å and 3 K (1 at 2.69, 1 at 2.73 and 1 at 2.93 Å)", "O2": "1 S at 1.45 Å and 2 K at 2.64 and 2.77 Å", "O3": "1 S at 1.45 Å and 2 K at 2.67 and 3.21 Å", "O4": "1 C at 1.43 Å and 1 S at 1.61 Å (C–O–S 116°)", "S": "4 O (2 at 1.45, 1 at 1.46 and 1 at 1.61 Å)", "F1": "1 C at 1.35 Å and 1 K at 2.74 Å", "F2 and F3": "1 C at 1.34 Å"}, "shortest_distances_of_other_pairs_Å": {"K–S": 3.35, "K–K": 3.97}, "lowest_mixture_of_other_formulas": [{"formula": "CO2", "space_group": "Pa-3", "share_of_atoms": 0.462, "formation_energy_eV_per_atom": -1.384, "structure_is_from": "the Materials Project"}, {"formula": "KH2F3", "space_group": "P2_12_12_1", "share_of_atoms": 0.462, "formation_energy_eV_per_atom": -2.234, "structure_is_by_analogy": true}, {"formula": "S", "share_of_atoms": 0.077}], "energy_above_that_mixture_meV_per_atom": 221}, "measured": ["Measured at 130 K: a = 11.862 Å, b = 7.033 Å, c = 9.150 Å and β = 107.96° (Denehy et al., Chemical Communications, 2005; COD 7100682). The relaxed volume is 5.5% smaller. In the measured cell, the relaxed fractional coordinates put the farthest atom 0.34 Å from its measured place. One C atom's 3 nearest F in the measured crystal lie at a mean of 1.31 Å, and in the relaxed one the same atoms lie at a mean of 1.35 Å. Either the calculation or the measurement may be at fault, since published coordinates are often much less sure than the cell.", "Measured: volume 13.96 Å³/atom (130 K, diffraction)."], "notes_on_the_results": {"notes": ["Its volume ends 5% smaller than in the measured structure from which it began. The calculation leaves out thermal and zero-point expansion.", "The strongest bonds, judged by their lengths, form layers, and the shortest contact between those is H–F at 2.53 Å. Between atoms other than H it is F–F at 2.87 Å.", "The formation energy is relative to bcc K, H₂ molecules, graphite, O₂ molecules, orthorhombic S₈ and F₂ molecules.", "The relaxed crystal is itself among the listed phases, and the Materials Project or the COD lists a sample in its space group.", "No moments survive from a start with parallel spins.", "The band gap is indirect, from a point near k = (0, 0.42, 0) to Γ. The least direct gap lies at Γ. Here k is in the reciprocal axes of the conventional cell."]}, "run_times": {"relaxation_and_ground_state": ["The learned potential PET-MAD, first guess at the structure, which DFT may not use (52 atoms): 24 s on 4 vCPUs (AMD EPYC).", "r²SCAN+rVV10 single point (52 atoms, 12 k-points, spin-polarised): 14 s on 16 vCPUs (AMD EPYC).", "r²SCAN+rVV10 relaxation, 2 runs (52 atoms): 26 s (60 k-points, 2 steps) and 39 s (12 k-points, 12 steps) on 16 vCPUs (AMD EPYC).", "r²SCAN+rVV10 single point with band energies, 3 runs (52 atoms, 18 k-points): from 14 s (bands at 19 k-points) to 34 s (bands at 60 k-points) on 16 vCPUs (AMD EPYC), summing to 62 s.", "Together these used 39 vCPU-minutes."]}}